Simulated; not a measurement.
{"material": "amorphous Si₀.₇Nb₀.₃O₂.₁₅ on monolayer MoS₂", "family": "amorphous insulators on monolayer channels", "design": {"channel": "MoS2", "host": "Si", "guest": "Nb", "share": 0.3, "nitrogen": 0}, "what": "one periodic stack of amorphous Si₀.₇Nb₀.₃O₂.₁₅ and monolayer MoS₂, with two interfaces", "formula": "Mo12Nb12H8O90S24Si28", "method": "A stack is periodic, with one perfect trigonal prismatic sheet of 12 formula units between the two faces of a film of the insulator. The film was melted and quenched alone by the learned potential PET-MAD, with every mass set to 25 u, and four hydrogens on each face, which extra anions balance (two H₂O in an oxide). Restraints kept it within 21 Å, the anions apart, and each hydrogen on an anion near its face. That potential, with D3's dispersion, laid the sheet on the film and set the stack's height. Then r²SCAN+rVV10 relaxed its atoms for up to about eight steps at Γ, and r²SCAN at one other k-point lined up the sheet and the film's middle by the potentials at their atoms. The insulator's edges are medians over 6 cells of the glass alone, which PET-MAD quenched and r²SCAN relaxed. They are from PBE0 with 1/ε∞ of exact exchange, in one snapshot of PET-MAD's zero-point and 300 K vibrations. The sheet is cut from the 2H crystal, as r²SCAN+rVV10 relaxes that. Its edges are the free sheet's in HSE06, each moved as spin–orbit coupling moves r²SCAN's. The code is our DFT code, but for the crystal, the spin–orbit shifts and the glass's ε∞, which are VASP's.", "check_against_measurements": {"summary": "This method failed its check, against 20 barriers for holes by photoemission on MoS₂ and WS₂ of one or more layers. A change of insulator was 1.31 eV off (root mean square), where 0.5 was allowed and predicting no change gives 1.28. The values were 1.0 eV off, and the worst, one each of TiO₂ and ZnO, 2.5 eV. Three changes of channel on silica were 0.95 eV off, against 0.57. Six conduction edges by internal photoemission were from 0.4 eV too low to 1.4 eV too high. These figures are from before hydrogen was tethered to the anions in the melt. The channel's gap, which the barrier for electrons subtracts, is unchecked, as are the density, the permittivity and the bonds.", "properties": {}}, "caveats": ["The barriers rest on the dipoles of the film's faces, which the potential and the assumed amount of hydrogen set, and the standard errors leave that out. The potential feels no long-range field, and nothing keeps a film unpolarised. So a stack's barriers are for the film's middle, between faces whose own can differ by 2 eV. An insulator that is grown on a sheet may meet it quite differently, and its screening of the sheet's gap isn't included.", "A stack has a gap if r²SCAN gives it over 0.3 eV at its one k-point. The others are averaged in, and the mean is unsound if they are the majority.", "By our own rule, a cell is partly crystallised if its cations' strongest Bragg peak is over half a perfect crystal's. Glassy ones have 0.15 to 0.4 of it, and some lie between.", "The hybrid's gaps of these glasses can miss those of real films by about 2 eV either way. Silica's is 9.9 eV against a measured 8.9 (Afanas'ev and Stesmans, 2000).", "The quick quench leaves defects in some films, such as molecules of water, or silicon with under four anions."], "against_photoemission": "This very pair wasn't compared. In the check's SiO₂ on monolayer MoS₂, the insulator's conduction edge over the channel's valence edge is 1.41 eV above one group's measured value. In the check's SiO₂ on multilayer MoS₂, the insulator's conduction edge over the channel's valence edge is 0.97 eV above one group's measured value. This design may miss by another amount.", "this_stack": {"electron_barrier_ev": 0.839, "hole_barrier_ev": 4.631, "r2scan_gap_at_one_k_point_ev": 0.864}, "mean_of_all_stacks": {"electron_barrier_ev": 1.332, "hole_barrier_ev": 4.138, "percent_with_a_gap": 87.5}, "partly_crystallised": false, "strongest_bragg_peak_of_the_cations": 0.18, "closest_pair_across_without_hydrogen": {"atoms": "S–O", "angstrom": 2.92}, "hydrogens_on_no_anion": 0, "oxygens_with_two_or_more_hydrogens": 1, "silicons_with_under_four_anions": 0, "quench_ps": 13.8, "structure_from_learned_potential": {"lattice_angstrom": [[11.0, 0.0, 0.0], [-5.5, 9.526, 0.0], [0.0, 0.0, 27.693]], "sites_fractional": [["Mo", 0.1837, 0.6716, 0.058], ["S", 0.8489, 0.3373, 0.0023], ["S", 0.8488, 0.3384, 0.1144], ["Mo", 0.3503, 0.0054, 0.057], ["S", 0.0163, 0.6706, 0.0019], ["S", 0.0161, 0.6728, 0.1138], ["Mo", 0.184, 0.1714, 0.0575], ["S", 0.8501, 0.8393, 0.0006], ["S", 0.8496, 0.8385, 0.1122], ["Mo", 0.3506, 0.5045, 0.058], ["S", 0.017, 0.1733, 0.0016], ["S", 0.0163, 0.1706, 0.1137], ["Mo", 0.516, 0.8382, 0.0576], ["S", 0.1848, 0.5048, 0.0026], ["S", 0.184, 0.5058, 0.1144], ["Mo", 0.5157, 0.3372, 0.0575], ["S", 0.184, 0.0057, 0.0008], ["S", 0.1843, 0.0048, 0.1131], ["Mo", 0.6828, 0.6713, 0.0565], ["S", 0.3502, 0.3386, 0.0014], ["S", 0.3497, 0.3371, 0.114], ["Mo", 0.8493, 0.0052, 0.0571], ["S", 0.5154, 0.6717, 0.0013], ["S", 0.5187, 0.6718, 0.1131], ["Mo", 0.6823, 0.1716, 0.0581], ["S", 0.3492, 0.8372, 0.0013], ["S", 0.3495, 0.84, 0.1135], ["Mo", 0.8488, 0.504, 0.058], ["S", 0.5175, 0.1721, 0.0013], ["S", 0.5152, 0.1712, 0.1137], ["Mo", 0.0172, 0.8391, 0.057], ["S", 0.6827, 0.5031, 0.0012], ["S", 0.6816, 0.5057, 0.1133], ["Mo", 0.0164, 0.3387, 0.0583], ["S", 0.6822, 0.0056, 0.0015], ["S", 0.6831, 0.0048, 0.1138], ["Si", 0.6925, 0.3987, 0.5324], ["O", 0.6757, 0.1095, 0.7535], ["O", 0.2332, 0.3644, 0.7422], ["Nb", 0.4412, 0.3977, 0.4138], ["O", 0.4531, 0.9436, 0.6843], ["Si", 0.9679, 0.7977, 0.7501], ["O", 0.0648, 0.7001, 0.4696], ["O", 0.7357, 0.7564, 0.2175], ["O", 0.3814, 0.5976, 0.809], ["O", 0.1687, 0.401, 0.8561], ["Si", 0.689, 0.7941, 0.7549], ["O", 0.4338, 0.7609, 0.4678], ["O", 0.6362, 0.0676, 0.5314], ["Si", 0.937, 0.1646, 0.4319], ["Si", 0.3404, 0.482, 0.8567], ["O", 0.6812, 0.0824, 0.8534], ["O", 0.0412, 0.0252, 0.5101], ["O", 0.1589, 0.9463, 0.3195], ["O", 0.714, 0.8999, 0.7099], ["O", 0.047, 0.1539, 0.6826], ["O", 0.895, 0.6445, 0.7249], ["Si", 0.6883, 0.2997, 0.6366], ["O", 0.3867, 0.202, 0.5356], ["Si", 0.4599, 0.7223, 0.5222], ["O", 0.2341, 0.1251, 0.2428], ["Si", 0.1811, 0.8545, 0.4511], ["Si", 0.0381, 0.8251, 0.6057], ["Nb", 0.3888, 0.3843, 0.5501], ["Si", 0.1778, 0.7154, 0.7847], ["O", 0.4041, 0.5625, 0.5381], ["Si", 0.972, 0.9319, 0.4617], ["Si", 0.0416, 0.1643, 0.5295], ["O", 0.017, 0.5722, 0.6546], ["O", 0.8974, 0.7115, 0.6342], ["Si", 0.9389, 0.6865, 0.5033], ["O", 0.9474, 0.4099, 0.2508], ["Nb", 0.8186, 0.1684, 0.8058], ["Nb", 0.1087, 0.751, 0.317], ["O", 0.1042, 0.9389, 0.4323], ["O", 0.2924, 0.6727, 0.6525], ["O", 0.2417, 0.2046, 0.3341], ["O", 0.4617, 0.5258, 0.2361], ["O", 0.6244, 0.2726, 0.4918], ["Si", 0.4364, 0.8685, 0.4262], ["O", 0.7684, 0.4229, 0.4105], ["Si", 0.0603, 0.4613, 0.8582], ["O", 0.8871, 0.9965, 0.4345], ["O", 0.026, 0.7128, 0.2611], ["O", 0.9059, 0.1044, 0.5663], ["Si", 0.0793, 0.2898, 0.7143], ["Si", 0.456, 0.8353, 0.319], ["O", 0.8361, 0.8073, 0.7738], ["Nb", 0.6588, 0.5937, 0.2453], ["Nb", 0.3665, 0.8534, 0.6203], ["Si", 0.5685, 0.1295, 0.2989], ["Nb", 0.7094, 0.9829, 0.5646], ["O", 0.1861, 0.2748, 0.5543], ["O", 0.3979, 0.3893, 0.8239], ["O", 0.1085, 0.3378, 0.3043], ["O", 0.7482, 0.4447, 0.6657], ["O", 0.2819, 0.9382, 0.4968], ["O", 0.4255, 0.1348, 0.3001], ["O", 0.0348, 0.4879, 0.9136], ["O", 0.7206, 0.3279, 0.5797], ["O", 0.4382, 0.7464, 0.2037], ["Nb", 0.42, 0.4528, 0.7601], ["Si", 0.4524, 0.7693, 0.8185], ["O", 0.8044, 0.1884, 0.4269], ["O", 0.0913, 0.8013, 0.784], ["Si", 0.1481, 0.5736, 0.6806], ["O", 0.9555, 0.247, 0.7518], ["Si", 0.2622, 0.0995, 0.2976], ["O", 0.2699, 0.1295, 0.6745], ["O", 0.0933, 0.5633, 0.3257], ["Nb", 0.6568, 0.2298, 0.4174], ["Si", 0.092, 0.4659, 0.2824], ["Si", 0.8884, 0.5927, 0.6703], ["O", 0.7908, 0.446, 0.3157], ["O", 0.1857, 0.8346, 0.6226], ["O", 0.4308, 0.0242, 0.5839], ["O", 0.5617, 0.9805, 0.2912], ["O", 0.6193, 0.5518, 0.4029], ["O", 0.0115, 0.2359, 0.4831], ["O", 0.7446, 0.4832, 0.2265], ["O", 0.1176, 0.6073, 0.8293], ["O", 0.5145, 0.0305, 0.4474], ["O", 0.868, 0.7676, 0.4761], ["O", 0.9103, 0.346, 0.835], ["O", 0.3477, 0.8153, 0.793], ["Si", 0.1727, 0.2981, 0.3495], ["Si", 0.1019, 0.0462, 0.6719], ["O", 0.6752, 0.2324, 0.2582], ["O", 0.6113, 0.9289, 0.6225], ["O", 0.0463, 0.226, 0.3883], ["O", 0.2243, 0.5442, 0.2453], ["O", 0.7434, 0.1955, 0.6559], ["O", 0.4201, 0.558, 0.9028], ["O", 0.386, 0.7773, 0.5607], ["Nb", 0.7747, 0.559, 0.3631], ["O", 0.4632, 0.3546, 0.7151], ["O", 0.3829, 0.3832, 0.4754], ["O", 0.4692, 0.8049, 0.8755], ["O", 0.5911, 0.4596, 0.5454], ["O", 0.2769, 0.8332, 0.4119], ["O", 0.0529, 0.9761, 0.6186], ["Si", 0.4134, 0.2713, 0.6627], ["O", 0.6979, 0.6232, 0.3111], ["O", 0.1568, 0.6277, 0.7355], ["O", 0.6319, 0.8099, 0.5316], ["O", 0.3078, 0.4248, 0.3777], ["Si", 0.7962, 0.3961, 0.2605], ["O", 0.5767, 0.6299, 0.7423], ["O", 0.9088, 0.0659, 0.822], ["O", 0.1068, 0.4118, 0.6769], ["O", 0.464, 0.7039, 0.2965], ["Nb", 0.4532, 0.0851, 0.5198], ["O", 0.0438, 0.924, 0.712], ["O", 0.9527, 0.7037, 0.3678], ["O", 0.4807, 0.2545, 0.4069], ["O", 0.524, 0.2227, 0.6489], ["O", 0.8387, 0.5237, 0.5133], ["O", 0.635, 0.1764, 0.3535], ["O", 0.0162, 0.9111, 0.2053], ["O", 0.6093, 0.8384, 0.7949], ["O", 0.3051, 0.8162, 0.3085], ["O", 0.0115, 0.7776, 0.551], ["Si", 0.3928, 0.6267, 0.2452], ["O", 0.3996, 0.3652, 0.6206], ["Nb", 0.644, 0.0251, 0.693], ["O", 0.4998, 0.8506, 0.3762], ["H", 0.5368, 0.8144, 0.2026], ["H", 0.0255, 0.8372, 0.2217], ["H", 0.9179, 0.8818, 0.21], ["H", 0.1456, 0.0524, 0.2278], ["H", 0.0227, 0.567, 0.9203], ["H", 0.8686, 0.9959, 0.847], ["H", 0.46, 0.7207, 0.8942], ["H", 0.6089, 0.9998, 0.8703]]}, "structure_after_r2scan": {"lattice_angstrom": [[11.0, 0.0, 0.0], [-5.5, 9.526, 0.0], [0.0, 0.0, 27.693]], "sites_fractional": [["Mo", 0.2105, 0.697, 0.0568], ["S", 0.8747, 0.3619, 0.0015], ["S", 0.8765, 0.3639, 0.1139], ["Mo", 0.3767, 0.0309, 0.056], ["S", 0.0431, 0.6957, 0.0005], ["S", 0.0437, 0.6986, 0.113], ["Mo", 0.2103, 0.1974, 0.0561], ["S", 0.8778, 0.8654, 0.9991], ["S", 0.877, 0.8641, 0.1115], ["Mo", 0.3774, 0.5306, 0.0564], ["S", 0.0437, 0.199, 1.0], ["S", 0.0436, 0.1964, 0.1129], ["Mo", 0.5434, 0.8637, 0.0564], ["S", 0.2107, 0.5301, 0.0007], ["S", 0.2113, 0.531, 0.1134], ["Mo", 0.5431, 0.3639, 0.0564], ["S", 0.2108, 0.0315, 0.9994], ["S", 0.2105, 0.0308, 0.1123], ["Mo", 0.7108, 0.6979, 0.0553], ["S", 0.3771, 0.3643, 0.9999], ["S", 0.3764, 0.3635, 0.1128], ["Mo", 0.877, 0.0311, 0.056], ["S", 0.5431, 0.6977, 0.9996], ["S", 0.5459, 0.6971, 0.1119], ["Mo", 0.7093, 0.1968, 0.0574], ["S", 0.3764, 0.8632, 0.0], ["S", 0.3769, 0.8651, 0.1126], ["Mo", 0.8763, 0.53, 0.0571], ["S", 0.5444, 0.1976, 0.0002], ["S", 0.5419, 0.197, 0.1132], ["Mo", 0.0441, 0.8647, 0.0558], ["S", 0.7106, 0.5295, 0.9999], ["S", 0.7089, 0.5321, 0.1126], ["Mo", 0.0434, 0.3641, 0.0571], ["S", 0.7095, 0.0313, 0.0002], ["S", 0.7102, 0.0293, 0.1131], ["Si", 0.683, 0.3854, 0.532], ["O", 0.6618, 0.1051, 0.7548], ["O", 0.2191, 0.3623, 0.7394], ["Nb", 0.4176, 0.3668, 0.4092], ["O", 0.442, 0.9331, 0.6852], ["Si", 0.9539, 0.793, 0.7484], ["O", 0.0577, 0.6843, 0.47], ["O", 0.7516, 0.7581, 0.2166], ["O", 0.3695, 0.5965, 0.806], ["O", 0.159, 0.4008, 0.8538], ["Si", 0.6778, 0.7925, 0.7535], ["O", 0.4252, 0.7496, 0.4682], ["O", 0.6279, 0.0531, 0.532], ["Si", 0.9225, 0.1444, 0.4321], ["Si", 0.3304, 0.4812, 0.854], ["O", 0.6691, 0.0818, 0.8544], ["O", 0.0229, 0.0047, 0.5122], ["O", 0.1673, 0.9473, 0.3312], ["O", 0.7081, 0.9018, 0.7091], ["O", 0.0351, 0.1489, 0.6804], ["O", 0.8791, 0.64, 0.7228], ["Si", 0.6753, 0.2916, 0.637], ["O", 0.3795, 0.1883, 0.5344], ["Si", 0.4514, 0.7096, 0.5222], ["O", 0.2096, 0.1352, 0.2602], ["Si", 0.1727, 0.8399, 0.4521], ["Si", 0.0346, 0.8215, 0.6048], ["Nb", 0.3798, 0.3697, 0.5467], ["Si", 0.1664, 0.7131, 0.7825], ["O", 0.3925, 0.5472, 0.535], ["Si", 0.9588, 0.9131, 0.4632], ["Si", 0.0292, 0.1483, 0.5299], ["O", 0.0039, 0.5706, 0.6525], ["O", 0.8886, 0.7127, 0.6325], ["Si", 0.9326, 0.6705, 0.5042], ["O", 0.9489, 0.4027, 0.2525], ["Nb", 0.8068, 0.1648, 0.8073], ["Nb", 0.109, 0.7477, 0.3217], ["O", 0.0948, 0.9249, 0.435], ["O", 0.2782, 0.6603, 0.6517], ["O", 0.2647, 0.2193, 0.3481], ["O", 0.4704, 0.5287, 0.235], ["O", 0.6178, 0.2592, 0.4919], ["Si", 0.429, 0.8573, 0.4265], ["O", 0.7593, 0.412, 0.4113], ["Si", 0.0514, 0.4623, 0.8574], ["O", 0.8731, 0.9761, 0.4356], ["O", 0.0271, 0.7191, 0.2663], ["O", 0.8962, 0.0954, 0.5676], ["Si", 0.0624, 0.2816, 0.7132], ["Si", 0.4545, 0.8291, 0.3194], ["O", 0.8232, 0.8032, 0.7727], ["Nb", 0.6673, 0.5938, 0.2425], ["Nb", 0.3605, 0.8447, 0.6211], ["Si", 0.5674, 0.1234, 0.2986], ["Nb", 0.7005, 0.9686, 0.5654], ["O", 0.1773, 0.259, 0.5529], ["O", 0.3865, 0.3881, 0.8206], ["O", 0.1085, 0.3311, 0.3066], ["O", 0.7343, 0.4427, 0.662], ["O", 0.2748, 0.9225, 0.4976], ["O", 0.4254, 0.1323, 0.3011], ["O", 0.0202, 0.4907, 0.9114], ["O", 0.7004, 0.3091, 0.5798], ["O", 0.4338, 0.7438, 0.2051], ["Nb", 0.4067, 0.4529, 0.7574], ["Si", 0.4397, 0.7679, 0.8162], ["O", 0.7923, 0.1706, 0.4277], ["O", 0.0781, 0.7969, 0.7816], ["Si", 0.1312, 0.5661, 0.6792], ["O", 0.9397, 0.2332, 0.7518], ["Si", 0.2642, 0.1002, 0.3086], ["O", 0.259, 0.1254, 0.6756], ["O", 0.0929, 0.5586, 0.3269], ["Nb", 0.6479, 0.2193, 0.4169], ["Si", 0.0939, 0.4606, 0.2839], ["Si", 0.8746, 0.5905, 0.6679], ["O", 0.7893, 0.4351, 0.3166], ["O", 0.1805, 0.8308, 0.6235], ["O", 0.4247, 0.0137, 0.5841], ["O", 0.5585, 0.9737, 0.291], ["O", 0.5935, 0.5186, 0.3968], ["O", 0.0011, 0.2175, 0.4826], ["O", 0.7518, 0.4802, 0.2268], ["O", 0.1099, 0.6062, 0.8272], ["O", 0.5064, 0.0175, 0.4485], ["O", 0.8572, 0.7475, 0.477], ["O", 0.9013, 0.344, 0.8346], ["O", 0.3365, 0.8144, 0.7899], ["Si", 0.1655, 0.2963, 0.3545], ["Si", 0.0917, 0.042, 0.6703], ["O", 0.6733, 0.226, 0.2578], ["O", 0.6014, 0.9244, 0.6232], ["O", 0.0302, 0.2013, 0.3877], ["O", 0.2268, 0.5367, 0.2474], ["O", 0.7365, 0.1939, 0.6579], ["O", 0.4132, 0.5599, 0.8993], ["O", 0.3809, 0.7651, 0.5619], ["Nb", 0.7678, 0.5481, 0.3618], ["O", 0.4529, 0.3546, 0.7135], ["O", 0.3751, 0.3611, 0.4727], ["O", 0.4533, 0.8014, 0.873], ["O", 0.5832, 0.4499, 0.5426], ["O", 0.2685, 0.8207, 0.4122], ["O", 0.0501, 0.9738, 0.6165], ["Si", 0.4032, 0.2649, 0.6622], ["O", 0.7038, 0.6188, 0.3092], ["O", 0.1428, 0.6236, 0.7337], ["O", 0.6231, 0.7958, 0.5324], ["O", 0.2866, 0.4257, 0.3852], ["Si", 0.797, 0.3888, 0.2607], ["O", 0.5643, 0.6307, 0.7388], ["O", 0.8943, 0.0614, 0.8249], ["O", 0.0795, 0.4016, 0.6766], ["O", 0.4641, 0.6982, 0.2974], ["Nb", 0.4472, 0.0719, 0.5192], ["O", 0.0286, 0.9183, 0.7099], ["O", 0.9456, 0.6914, 0.3705], ["O", 0.4708, 0.2283, 0.4077], ["O", 0.5126, 0.2113, 0.652], ["O", 0.835, 0.5088, 0.5163], ["O", 0.6364, 0.1704, 0.3526], ["O", 0.0401, 0.9243, 0.208], ["O", 0.5976, 0.8371, 0.7932], ["O", 0.3035, 0.8108, 0.31], ["O", 0.0093, 0.7665, 0.5507], ["Si", 0.3957, 0.6234, 0.2453], ["O", 0.3935, 0.3542, 0.6179], ["Nb", 0.6338, 0.0236, 0.6945], ["O", 0.4971, 0.8446, 0.3769], ["H", 0.5318, 0.8083, 0.1992], ["H", 0.0423, 0.8455, 0.2233], ["H", 0.9409, 0.8952, 0.209], ["H", 0.1421, 0.0577, 0.2386], ["H", 0.0754, 0.5819, 0.9259], ["H", 0.8588, 0.9977, 0.852], ["H", 0.4476, 0.7185, 0.8918], ["H", 0.5962, 0.0013, 0.8719]]}, "definitions": "The barrier for holes is the channel's valence edge less the insulator's, and that for electrons is the insulator's conduction edge less the channel's. By our own rule, the glass's valence edge passes over one filled level for every 20 anions, which in oxides usually puts it 0.2 to 0.7 eV under the highest, and with nitrogen can put it further. Its conduction edge passes over up to as many empty levels that are spread over fewer than ten atoms.", "run_times": ["r²SCAN and HSE06 on the channel in our DFT code, 2 runs (3 to 12 atoms): 8 to 30 s each on 16 vCPUs (AMD EPYC, Intel Xeon).", "melt, quench and vibrations of the glass with PET-MAD, 6 runs (107 atoms): 1,964 to 2,079 s each on 4 vCPUs (AMD EPYC).", "r²SCAN relaxation of the glass in our DFT code, 6 runs (107 atoms): 195 to 845 s each on 16 vCPUs (AMD EPYC).", "levels of the glass in our DFT code, once with HSE06 and twice with dielectric-dependent PBE0, 6 runs (107 atoms): 280 to 565 s each on 16 vCPUs (AMD EPYC, Intel Xeon).", "melt and quench of the film with PET-MAD, 16 runs (138 atoms): 1,981 to 4,602 s each on 4 vCPUs (AMD EPYC).", "relaxation of the sheet on the film with PET-MAD and D3, 16 runs (174 atoms): 492 to 724 s each on 4 vCPUs (AMD EPYC).", "r²SCAN+rVV10 relaxation of the stack in our DFT code, 16 runs (174 atoms): 58 to 160 s each on 16 vCPUs (AMD EPYC)."]}